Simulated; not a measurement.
{"formula": "GdTe3", "space_group": "Cmcm", "property": "orbital make-up of the electronic states", "method": {"name": "r²SCAN+rVV10, with Löwdin's projections of the states", "program": "our DFT code", "known_error": "In our tests on 61 crystals, our DFT code and VASP agreed within 0.05 eV on a centre and 1 point on a share nine times in ten, but another choice of orbitals often changes a share by 10 to 60% of itself, and typically moves a centre by 0.1 eV, or by 0.3 for an early metal's d and 0.7 for a metal's p."}, "notes": ["Our DFT code projects the states on free atoms' orbitals, made orthogonal by Löwdin's method, and our own script averages over energy, so counts and shares are approximate.", "A shell's centre is the mean energy of the middle 80% of its filled states, over all its element's atoms, and its marks are the means around their 10% and 90% points. Its count includes its share of the bonds, so a formally empty shell has one too.", "r²SCAN puts Gd's filled 4f states about 3 eV too high, and its empty ones too low.", "Energies are from the Fermi level, and states are counted down to −12 eV, or −17 for Gd 5d, Te 5s and Te 5p. A shell may have gaps between its marks, so its centre is a mean and needn't be a level. Weight in a distant band can pull a mark far out, and the centre too.", "Densities of states are of both spins, and are converged to about 5%, except beside narrow peaks and in dips. Those at the Fermi level are averaged over about 0.1 eV, so beside a steep edge they take in its tail.", "The rest of the states lies in shells that aren't named, such as most elements' outer s, or in no orbital, as between the atoms. Most metals' empty p shells aren't projected on, so their neighbours' counts and shares take in part of that weight.", "The d shell of Gd is wide enough to take in part of the neighbours' states, so its weight in the filled states and at the Fermi level can be too high.", "These states are calculated without spin–orbit coupling, which would split Gd 4f and Te 5p."], "caution": "The crystal's structure or ground state is in some doubt; see the notes after the results.", "values": {"filled_shells": {"Gd 5d": {"electrons_per_atom": 2.0, "centre_eV": null, "lower_mark_eV": null, "upper_mark_eV": -1.0}, "Gd 4f": {"electrons_per_atom": 7.1, "centre_eV": -5.43, "lower_mark_eV": -5.5, "upper_mark_eV": -5.4}, "Te 5s": {"electrons_per_atom": 1.8, "centre_eV": -11.12, "lower_mark_eV": -13.0, "upper_mark_eV": -7.3}, "Te 5p": {"electrons_per_atom": 4.2, "centre_eV": -2.74, "lower_mark_eV": -5.5, "upper_mark_eV": -0.8}}, "states_at_the_fermi_level_per_eV_per_atom": 0.2, "mean_states_per_eV_per_atom_in_ranges_from_the_fermi_level": {"−1.5 to 0 eV": 0.65, "−0.3 to 0 eV": 0.27, "0 to 0.3 eV": 0.21, "0 to 1.5 eV": 0.23}, "shares_at_the_fermi_level_percent": {"Te 5p": 84, "Te 5s": 6, "Gd 5d": 4, "Gd 4f": 2, "the rest": 3}, "states_at_the_fermi_level_per_eV_per_atom_of_its_element": {"Gd 5d": 0.034, "Gd 4f": 0.018, "Te 5s": 0.016, "Te 5p": 0.22}}, "structure": {"cell": {"a": 4.293, "b": 25.854, "c": 4.368}, "sites": [["Gd", "4c", 0, 0.17, 0.25], ["Te", "4c", 0, 0.2946, 0.25], ["Te", "4c", 0, 0.5725, 0.25], ["Te", "4c", 0, 0.9273, 0.25]], "relaxed_in": "r²SCAN+rVV10", "starting_structure": "a calculated one from the Open Quantum Materials Database"}, "ground_state": {"method": "r²SCAN+rVV10", "program": "our DFT code", "energy_above_hull_meV_per_atom": 0, "magnetic_order": "antiferromagnetic"}, "notes_on_the_results": {"notes": ["Part of Gd 5d lies far down, among the s bands, which pull its lower mark down to −9.9 eV, and can pull its centre too, which comes out at −2.94 eV, so neither is given as a value.", "Within 1.5 eV of the Fermi level the density of states, per eV and atom and averaged over about 0.1 eV, is highest (1.23) at −1.45 eV. Within 1.5 eV of the Fermi level it is lowest (0.15) at +0.80 eV.", "The remaining notes are on the crystal's structure and ground state.", "r²SCAN+rVV10 can choose the wrong magnetic order in a metal."]}, "run_times": {"this_property": ["Our DFT code, r²SCAN+rVV10 single point with density of states (16 atoms, 120 k-points, 600-point k-mesh for the density of states, spin-polarised): 2.4 min on 16 vCPUs (AMD EPYC)."]}}